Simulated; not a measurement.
{"formula": "CsSrNp2O7", "space_group": "P4/mmm", "property": "magnetic ground state among collinear orders", "method": {"name": "r²SCAN", "program": "dft", "known_error": "On compounds of Ce, Yb and the actinides in our tests, it told rightly whether a magnet has a net moment or is an antiferromagnet in 29 of 41, and gave moments to 30 of 43 that have no magnetic order."}, "notes": ["The moments are spins alone, and a site's is that within a sphere whose radius is about 0.4 of its atom's shortest bond.", "A label such as O2 counts that element's sites, in the structure's order.", "The values with spin–orbit coupling rest on a further run, with no atom moved and the spins started along c. All the others leave it out. A small change in an actinide's spin doesn't show that the coupling matters little.", "A partly filled 5f shell has several states in r²SCAN, and a calculation can end in one that is up to 0.1 eV per atom above the lowest, with another gap and another ranking of the magnetic orders.", "The moments on neptunium are the spins alone, without the orbital moment, which opposes the spin and is usually as large or larger. The real moments on neptunium, and their order, may be quite different, or they may vanish.", "The fillings of the 5f orbitals in these states weren't compared, so some of the difference between them may not be a coupling of the spins.", "r²SCAN puts the filled 5f levels of neptunium too high and the empty ones too low, so the real gap may be much wider than r²SCAN's, as it was by 1.5 to 2 eV in our tests of three dioxides.", "The ground state's two gaps alone don't show whether spin–orbit coupling has inverted the bands.", "With spin–orbit coupling a gap in r²SCAN is usually too narrow, unless the bands are inverted, so it needn't be nearer the real one than the gap without."], "caution": "Some of these results are doubtful; see the notes after them.", "structure": {"cell": {"a": 4.265, "c": 10.965}, "sites": [["Cs", "1a", 0, 0, 0], ["Sr", "1b", 0, 0, 0.5], ["Np", "2h", 0.5, 0.5, 0.3073], ["O", "1d", 0.5, 0.5, 0.5], ["O", "2h", 0.5, 0.5, 0.1367], ["O", "4i", 0, 0.5, 0.3369]], "relaxed_in": "r²SCAN", "starting_structure": "a calculated one from the Alexandria database"}, "values": {"magnetic_order": "ferromagnetic", "kind_of_order_is_decided_in_this_method": true, "net_moment_μB_per_formula_unit": 1.0, "magnetisation_T": 0.058, "site_moments_μB": {"Np": [1.05, -0.13], "O2": [0.0, -0.07]}, "with_spin_orbit": {"sizes_of_spin_moments_μB": {"Np": {"from": 0.19, "to": 0.95}}, "net_spin_moment_μB_per_formula_unit": 0.83}, "without_it_on_the_same_k_points": {"sizes_of_spin_moments_μB": {"Np": {"from": 0.13, "to": 1.05}}, "net_spin_moment_μB_per_formula_unit": 1.0}, "list_of_orders": [{"order": "spins opposed in all of the Np–Np pairs at 4.23 Å, none at 4.26 Å and all at 6.73 Å (1.3 μB on Np)", "energy_meV_per_magnetic_atom": -18.9}, {"order": "spins opposed in all of the Np–Np pairs at 4.23 Å, none at 4.26 Å and none at 6.73 Å (1.3 μB on Np)", "energy_meV_per_magnetic_atom": -17.7}, {"order": "parallel spins (0.3 to 1.2 μB on Np)", "energy_meV_per_magnetic_atom": -14.1}, {"order": "spins opposed in none of the Np–Np pairs at 4.23 Å, none at 4.26 Å and all at 6.73 Å (1.3 μB on Np)", "energy_meV_per_magnetic_atom": -1.1}, {"order": "parallel spins (1.3 μB on Np)", "energy_meV_per_magnetic_atom": 0}]}, "ground_state": {"method": "r²SCAN", "program": "dft", "energy_above_hull_meV_per_atom": 96}, "notes_on_the_results": {"notes": ["By their coarse meshes of k-points, the list's energies can be several meV off.", "This is the lowest state found from 17 collinear starts. The list's distances and energies, per magnetic atom, are from rougher runs with fewer k-points, on the structure relaxed from parallel spins. With the full k-points, and relaxed only where that promised a gain, the best other state lies 62 meV per magnetic atom higher. The list leaves out further states, from −8.7 up. The atoms that count as magnetic here are half of the Np.", "In its magnetic order, a distortion shifts atoms by up to 0.06 Å, which is averaged out in the structure that is given. Before that averaging, half of Np has 6 O (1 at 1.88, 4 at 2.11 and 1 at 2.14 Å) and half has 6 O (1 at 1.86, 1 at 2.08 and 4 at 2.21 Å)."]}}